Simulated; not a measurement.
{"formula": "Ca3Cu2Zn2As4", "space_group": "P-3m1", "property": "electric field gradients and quadrupole couplings", "method": {"name": "r²SCAN", "program": "dft", "known_error": "In our tests on 74 crystals, 83 quadrupole couplings of various elements lay typically 10% from the measured ones, and within 25% four times in five, though small ones can be far off."}, "notes": ["The gradients are for atoms at rest. Vzz is the tensor's principal value of largest size. A coupling is the size of eQVzz/h, for the isotope's tabulated quadrupole moment Q (Stone, IAEA, INDC(NDS)-0833, 2021). A site's number counts its element's sites in the structure's order."], "caution": "The crystal's structure or ground state is in some doubt; see the notes after the results.", "structure": {"cell": {"a": 4.155, "c": 14.911}, "sites": [["Ca", "1a", 0, 0, 0], ["Ca", "2c", 0, 0, 0.2661], ["Cu", "2d", "1/3", "2/3", 0.1347], ["Zn", "2d", "1/3", "2/3", 0.5616], ["As", "2d", "1/3", "2/3", 0.3876], ["As", "2d", "1/3", "2/3", 0.8669]], "relaxed_in": "r²SCAN", "starting_structure": "a calculated one from the Open Quantum Materials Database"}, "values": {"sites": {"Ca1": {"Vzz_1e21_V_per_m2": -0.33, "asymmetry": 0.0, "isotope": "43Ca", "quadrupole_coupling_size_MHz": 0.33, "highest_NQR_line_MHz": 0.071}, "Ca2": {"Vzz_1e21_V_per_m2": -0.172, "asymmetry": 0.0, "isotope": "43Ca", "quadrupole_coupling_size_MHz": 0.169, "highest_NQR_line_MHz": 0.036}, "Cu": {"Vzz_1e21_V_per_m2": 9.62, "asymmetry": 0.0, "Vzz_axis": "along c", "isotope": "63Cu", "quadrupole_coupling_size_MHz": 51.2, "highest_NQR_line_MHz": 25.6}, "Zn": {"Vzz_1e21_V_per_m2": 0.92, "asymmetry": 0.0, "isotope": "67Zn", "quadrupole_coupling_size_MHz": 2.73, "highest_NQR_line_MHz": 0.818}, "As1": {"Vzz_1e21_V_per_m2": -0.78, "asymmetry": 0.0, "isotope": "75As", "quadrupole_coupling_size_MHz": 5.89, "highest_NQR_line_MHz": 2.95}, "As2": {"Vzz_1e21_V_per_m2": -3.73, "asymmetry": 0.0, "isotope": "75As", "quadrupole_coupling_size_MHz": 28.0, "highest_NQR_line_MHz": 14.0}}}, "ground_state": {"method": "r²SCAN", "program": "dft", "energy_above_hull_meV_per_atom": 0, "magnetic_order": "none"}, "notes_on_the_results": {"notes": ["By Löwdin's projections, Cu's d orbitals hold 9.77 electrons, and dxy + dx²−y² − (dxz + dyz)/2 − dz² is −0.04, with z along the axis of Vzz. These counts move charge from anions to cations, so they compare only between sites with like neighbours, and to about 0.03 electron. A positive imbalance makes Vzz more positive, but uneven p orbitals, which aren't counted, often outweigh it.", "The remaining notes are on the crystal's structure and ground state.", "In r²SCAN, a gap as narrow as this crystal's is often half the real one, or less."]}, "run_times": {"this_property": ["r²SCAN single point with electric field gradients (11 atoms, 225 k-points): 14 s on 4 vCPUs (AMD EPYC).", "r²SCAN single point (11 atoms, 225 k-points): 21 s on 4 vCPUs (AMD EPYC).", "Together these used 2.3 vCPU-minutes."]}}